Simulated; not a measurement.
{"step": "Si–H → H in one of that atom's back bonds, in a cell of charge −1", "site": "a dangling bond on Si, backed by two Si and one O", "place": "0.6 Å into the Si from interface 1, the upper (001) face of Si under Al₂O₃", "stack": "Al₂O₃ on Si(001)", "series": ["H that leaves one passivated site, to end in a back bond (at H114, a dangling bond on Si, backed by two Si and one O) in a stack of Al₂O₃ on Si(001), by the charge", "the step X–H → H in one of that atom's back bonds, in a cell of charge −1 (X is the site's own atom), at the dangling bonds in a stack of Al₂O₃ on Si(001)"], "model": "The clean cell has 255 atoms and is 10.9 × 10.9 Å in the plane. It repeats 17 Å of Si and 15 Å of amorphous Al₂O₃, with no vacuum. The cell is a periodic stack of 17 Å of Si(001), at its own r²SCAN lattice in the plane, and 15 Å of amorphous Al₂O₃, of about 3.2 g/cm³. The channel's two faces have 24 Si–O and 4 Si–H bonds, and 2 Si–Si between their own atoms. The film has just enough oxygen to close every shell. The learned potentials NEP89 and PET-MAD melted the film and cooled it over about 110 ps, with restraints that kept the faces' chosen bonds, the layers and a small dipole, and kept it from crystallising. It was chosen from several such quenches for a clean gap and a weak field in the channel, in r²SCAN. r²SCAN made and undid 12 defects in it, to let it settle, and relaxed its atoms and its period. A real interface has many local structures, and this is only one model. The disorder of so small a cell leaves a built-in field of about 0.7 V/nm in the film, in HSE06, which shifts its levels with depth.", "method": "Plane-wave PAW DFT in our DFT code, with waves that fade out about a cutoff of 510 eV and end at 561, the one k-point (¼, ¼, ¼) and 0.01 eV of Gaussian smearing. A model of springs sketched routes for this step, with its possible partners and the sides from which they meet. A learned potential followed those, and proposed 2 routes. The meta-GGA r²SCAN took a single point at each one's top, and relaxed the ends of each, with all atoms free in a fixed lattice. It ran a climbing-image nudged elastic band of five inner images on 2 of them, and the one with about the lowest top is given, with a preference for the named bonds and for low ends. The values in the screened hybrid HSE06 and the double range-separated hybrid HISS are single points on r²SCAN's structures. A charge's periodic images are removed by this study's own solution of Komsa and Pasquarello's model for layered dielectrics. A band edge is the bulk's in the same functional, lined up by the potential in its layer. Every functional's start, top and end were solved with a search for lower electronic states. This is one step at one site of one model, and another mechanism can be lower. The energies have no vibrations, tunnelling or temperature.", "known_errors": "Against 10 measured activation energies of H₂'s reaction with dangling bonds and of the H's loss, with zero-point terms, HSE06 was 0.35 eV off on average (16% of their size). That missed our marks, but beat predicting no change between like cases. The others' mean misses were: HISS 0.36 eV (17%), r²SCAN 0.39 eV (18%). At the Si and Ge of a channel, its barriers counted from H₂ in the gas were on average 0.33 eV too low (21%), and its energies to free an H atom 0.48 eV too high (18%). Some of the measured barriers count from H₂ dissolved in the oxide, which could move that first error by 0.1 eV (6%) either way. Those are all in Si, SiGe, SiC or SiO₂, and no other material's, passivant's or step's energy was checked. This stack's HSE06 barrier for holes from Si into amorphous Al₂O₃, as a mean over its interfaces, is 0.44 eV (14%) under the median of 4 laboratories' measurements, which span 0.8 eV. This stack's HSE06 barrier for electrons from the valence edge of Si into amorphous Al₂O₃, as a mean over its interfaces, is 0.74 eV (22%) under the median of 2 laboratories' measurements. In 162 cases drawn at random, a wider search from another seed found a top over 0.1 eV lower in r²SCAN for 11, by up to 1.05 eV (65% of its barrier). In 124 cases, VASP's r²SCAN barrier on the same structures differed by 0.01 eV on average (0.9%).", "notes": ["The hybrids' values are single points on r²SCAN's path.", "In HSE06, HISS and r²SCAN throughout the step a carrier stays in the stack's own bands, or on atoms further from the site, so the reacting atoms have another charge than the cell's, and the energies have no correction."], "conventions": "The reaction energy is the end's less the start's. Each is this route's own local minimum, with the reactants or the products side by side, and their lowest form can lie well under it. Atoms keep their numbers in the clean stack, but for added ones and the site's own H, which follow those, and z runs across the layers. Each near atom is given in one periodic image, so a bond may cross the cell's edge. An IAO charge is an atom's charge in our DFT code's intrinsic atomic orbitals. This thin cell's gap is wider than the bulk's, so it can hold a carrier on atoms that it would leave in a thick layer.", "bonds_in_r²SCAN": {"broken": ["Si92–Si103"], "formed": ["Si92–H256", "Si103–Al170"]}, "barrier_eV": {"HSE06": 2.06, "HISS": 2.27, "r²SCAN": 1.98}, "reverse_barrier_eV": {"HSE06": 0.1, "HISS": 0.14, "r²SCAN": 0.06}, "reaction_energy_eV": {"HSE06": 1.96, "HISS": 2.13, "r²SCAN": 1.92}, "agreement_of_the_functionals": {"spread_of_the_barrier": "0.29 eV, or 14% of HSE06's barrier", "all_give_the_reaction_energy_one_sign": true}, "paths": {"r²SCAN": {"distance_along_it_angstrom": [0.0, 0.45, 0.87, 1.36, 1.79, 2.1, 2.39], "uncorrected_energy_eV": [0.0, 0.08, 0.46, 1.55, 1.98, 1.94, 1.92], "lengths_angstrom": {"Si92–Si103": [2.33, 2.32, 2.33, 2.56, 2.84, 3.01, 3.08], "Si92–H256": [3.06, 2.89, 2.53, 2.1, 1.8, 1.66, 1.62], "Si103–Al170": [3.43, 3.44, 3.42, 3.22, 2.96, 2.8, 2.71]}}}, "hydrogen's_vibrations_in_r²SCAN": {"moving_atoms_with_all_others_held": ["H256"], "harmonic_modes_per_cm": {"start": [633, 790, 2219], "top": [336, 738, 1747], "end": [632, 915, 1594]}, "note": "The top's unstable mode needs atoms that are held here, so it isn't among these, and the top's zero-point term keeps a mode too many.", "zero_point_energy_to_add_eV": {"barrier": {"H": -0.051, "D": -0.036}, "reverse_barrier": {"H": -0.02, "D": -0.014}, "reaction_energy": {"H": -0.031, "D": -0.022}}}, "rates": {"about": "Estimates as (kT/h) exp(−barrier/kT), with any zero-point term above, and with no entropy or tunnelling. They are for atoms that already lie as at that end, so the supply of a reactant isn't in them. A barrier under 0.15 eV has none, nor has a path with no top between its ends, or an end that is held or that lies over a dip. The isotope ratio is from the harmonic partition functions of the modes above. An error of 0.1 eV is a factor of 18 at 125 °C, and of 6 at 400 °C.", "forward at 125 °C": {"log10_per_second": {"HSE06": -12.5, "HISS": -15.2, "r²SCAN": -11.5}, "spread_in_decades": 3.7, "rate_over_that_with_D_for_every_moving_H": 1.4}, "forward at 400 °C": {"log10_per_second": {"HSE06": -1.9, "HISS": -3.5, "r²SCAN": -1.3}, "spread_in_decades": 2.2, "rate_over_that_with_D_for_every_moving_H": 1.2}}, "electrons_in_HSE06": {"gap of Si, eV": 1.13, "start": {"iao_charges": {"H256": -0.1, "Si103": 0.65, "Si92": -0.16}, "hirshfeld_spins": {"Si73": 0.02, "Si81": 0.02, "Si82": 0.02, "Si66": 0.02}}, "top": {"iao_charges": {"H256": -0.06, "Si103": 0.53, "Si92": -0.04}, "hirshfeld_spins": {"Si73": 0.02, "Si82": 0.02, "Si66": 0.02, "Si81": 0.02}}, "end": {"iao_charges": {"H256": -0.11, "Si103": 0.57, "Si92": 0.06}, "hirshfeld_spins": {"Si66": 0.02, "Si73": 0.02, "Si57": 0.02, "Si58": 0.02}}}, "ends_in_r²SCAN": {"start": [{"atom": "H256", "bonds_angstrom": {"Si103": 1.477}}, {"atom": "Si103", "bonds_angstrom": {"H256": 1.477, "O106": 1.67, "Si92": 2.326, "Si93": 2.333}, "bond_angles_degrees": [105.1, 106.7, 106.9, 110.7, 112.2, 115.1]}, {"atom": "Si92", "bonds_angstrom": {"Si87": 2.313, "Si100": 2.317, "Si103": 2.326, "Si84": 2.334}, "bond_angles_degrees": [101.0, 105.3, 107.8, 111.0, 114.3, 117.3]}], "end": [{"atom": "H256", "bonds_angstrom": {"Si92": 1.621, "Si103": 1.666}, "bond_angles_degrees": [139.2]}, {"atom": "Si103", "bonds_angstrom": {"O106": 1.635, "H256": 1.666, "Si93": 2.387, "Al170": 2.708}, "bond_angles_degrees": [86.8, 103.7, 104.0, 105.0, 111.7, 138.7]}, {"atom": "Si92", "bonds_angstrom": {"H256": 1.621, "Si100": 2.312, "Si84": 2.318, "Si87": 2.327}, "bond_angles_degrees": [86.6, 109.1, 110.1, 112.7, 113.7, 119.7]}]}, "near_atoms_in_r²SCAN_angstrom": {"start": {"H256": [0.39, -0.91, 0.85], "Si103": [1.19, -0.36, -0.26], "Si92": [-0.35, 0.71, -1.64], "O106": [2.34, 0.64, 0.41], "Si100": [-1.83, 1.87, -0.29], "O111": [-0.91, 2.46, 0.89], "O105": [-2.92, 0.75, 0.28], "O225": [0.93, 1.36, 2.7], "Al137": [-0.77, 2.01, 2.55], "Si93": [2.33, -2.07, -1.37], "Si84": [-1.68, -0.74, -2.9], "O233": [0.94, -1.57, 2.93], "Al170": [1.77, -0.1, 3.11], "Si87": [1.03, 2.16, -2.81], "O238": [-1.98, -1.59, 2.67], "Si104": [3.46, 1.83, 0.13], "Al219": [-0.58, -1.84, 3.66], "O144": [3.43, -0.64, 2.96], "Si88": [3.77, -0.69, -2.68], "Si79": [2.4, 0.7, -4.04], "Si102": [3.45, -3.53, 0.13], "O113": [3.78, -2.92, 1.57], "Si75": [-3.12, 0.67, -4.11], "Si76": [-0.31, 3.42, -4.23]}, "top, those over 0.1 Å from the start": {"H256": [0.0, 0.0, 0.0], "Si103": [1.45, -0.52, 0.19], "O106": [2.48, 0.75, 0.33], "Si104": [3.59, 1.94, 0.08]}, "end, those over 0.1 Å from the start": {"H256": [0.1, 0.04, -0.34], "Si103": [1.55, -0.5, 0.29], "Si92": [-0.46, 0.75, -1.68], "O106": [2.54, 0.8, 0.17], "O233": [0.9, -1.66, 3.03], "Al170": [1.67, -0.15, 2.97], "Si104": [3.65, 1.99, 0.05]}}, "other_routes_in_r²SCAN": ["Its top lies 0.04 eV under the given one's."], "run_times": ["r²SCAN relaxation in our DFT code (255 atoms): 63 s on 16 vCPUs (AMD EPYC).", "r²SCAN single point with a search for lower states in our DFT code, 4 runs (255 atoms): 123 to 501 s each on 16 vCPUs (AMD EPYC, Intel Xeon).", "sketches of the reaction's routes from a model of springs: 3 s on 2 vCPUs (Intel Xeon).", "searches for saddles and their ends with a learned potential, and not DFT (255 atoms): 10 s on one shared H100.", "r²SCAN single point in our DFT code, 2 runs (255 atoms): 91 to 218 s each on 16 vCPUs (Intel Xeon).", "r²SCAN relaxation of a reaction's end in our DFT code, 4 runs (255 atoms): 132 to 290 s each on 16 vCPUs (AMD EPYC, Intel Xeon).", "r²SCAN elastic band in our DFT code, 2 runs (255 atoms): 1,177 to 1,225 s each on 16 vCPUs (AMD EPYC).", "HSE06 single point with a search for lower states in our DFT code, 2 runs (255 atoms): 1,031 to 1,920 s each on 32 vCPUs (AMD EPYC 9755, Intel Xeon).", "HSE06 single point with a search for lower states in our DFT code, 2 runs (255 atoms): 37 s each on one H100.", "HISS single point with a search for lower states in our DFT code, 3 runs (255 atoms): 48 to 51 s each on one H100.", "HISS single point with a search for lower states in our DFT code (255 atoms): 1,279 s on 32 vCPUs (AMD EPYC 9755).", "r²SCAN displacements of hydrogen in our DFT code, 3 runs (255 atoms): 253 to 450 s each on 16 vCPUs (AMD EPYC, Intel Xeon, Intel Xeon 6975P-C)."]}